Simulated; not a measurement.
{"formula": "LiSr2NH2", "space_group": "Pnma", "property": "relaxed structure and formation energy", "method": {"name": "r²SCAN", "program": "dft", "known_error": "On compounds other than oxides and halides in our tests, it missed measured formation enthalpies by 0.06 eV per atom and volumes by 1.6% on average. Its competing phases and elements may have used any of our builds. Put on one zero, their energies agreed within 0.13 meV per atom in nine of ten, but about one magnetic run in fifty ended in another state."}, "notes": ["The hull is built from a list of measured and predicted phases of these elements, in the same method. Most of those were relaxed by a learned potential and then loosely by DFT, which in a few left the potential's cell as it was.", "The formation energy leaves out zero-point energy, which matters with so much hydrogen.", "A label such as Sr1 counts that element's sites, in the structure's order.", "The formation energy is relative to bcc Li, fcc Sr (ferromagnetic in r²SCAN, unlike the real metal; the moments lower that metal by about 8 meV per Sr atom), N₂ molecules and H₂ molecules.", "Our list of phases has no other structure of this formula, so none was compared.", "The gap in r²SCAN is typically 20 to 30% too narrow, by our tests."], "structure": {"cell": {"a": 7.23, "b": 3.797, "c": 14.646}, "sites": [["Li", "4c", 0.1199, 0.25, 0.2264], ["Sr", "4c", 0.1181, 0.25, 0.916], ["Sr", "4c", 0.1403, 0.25, 0.6043], ["N", "4c", 0.1278, 0.25, 0.0951], ["H", "4c", 0.1149, 0.25, 0.4308], ["H", "4c", 0.3575, 0.25, 0.7722]], "relaxed_in": "r²SCAN", "before_relaxation": {"source": "a calculated one from the Materials Project", "space_group": "Pnma", "cell": {"a": 7.295, "b": 3.844, "c": 14.266}, "sites": [["Li", "4c", 0.1172, 0.25, 0.2307], ["Sr", "4c", 0.1136, 0.25, 0.9122], ["Sr", "4c", 0.1407, 0.25, 0.602], ["N", "4c", 0.132, 0.25, 0.0935], ["H", "4c", 0.1197, 0.25, 0.4215], ["H", "4c", 0.3853, 0.25, 0.7686]]}}, "values": {"formation_energy_eV_per_atom": -0.624, "energy_above_hull_meV_per_atom": 46, "cohesive_energy_eV_per_atom": 3.06, "band_gap_eV": 1.8, "gap_is_direct": false, "least_direct_gap_eV": 1.85, "density_g_per_cm3": 3.27, "volume_Å3_per_atom": 16.75, "magnetic_order": "none", "dimensions_of_bonding": 3, "is_polar": false, "nearest_neighbours_Å": {"Li–N": 1.92, "Li–H": 2.02, "Sr–N": 2.54, "Sr–H": 2.55}, "neighbours": {"Li": "1 N at 1.92 Å and 2 H at 2.02 Å [LiNH₂, with angles of 109 and 140°]", "Sr1": "3 N (2 at 2.61 and 1 at 2.62 Å) and 3 H (2 at 2.72 and 1 at 2.73 Å)", "Sr2": "2 N at 2.54 Å (N–Sr–N 97°) and 5 H at 2.55 to 2.92 Å", "N": "1 Li at 1.92 Å and 5 Sr (2 at 2.54, 2 at 2.61 and 1 at 2.62 Å)", "H1": "5 Sr (1 at 2.55, 2 at 2.70 and 2 at 2.72 Å)", "H2": "2 Li at 2.02 Å (140° apart) and 3 Sr (2 at 2.73 and 1 at 2.92 Å)"}, "shortest_distances_of_other_pairs_Å": {"Li–Sr": 3.13, "Sr–Sr": 3.47, "Li–Li": 3.68}, "lowest_mixture_of_other_formulas": [{"formula": "Sr2NH", "space_group": "R-3m", "share_of_atoms": 0.533, "formation_energy_eV_per_atom": -0.766, "structure_is_from": "the Materials Project"}, {"formula": "LiSrH3", "space_group": "Pm-3m", "share_of_atoms": 0.333, "formation_energy_eV_per_atom": -0.607}, {"formula": "Li3N", "space_group": "P6/mmm", "share_of_atoms": 0.133, "formation_energy_eV_per_atom": -0.446, "structure_is_from": "the Materials Project"}], "energy_above_that_mixture_meV_per_atom": 46}, "notes_on_the_results": {"notes": ["DFT reaches this structure both by itself and after a learned potential has taken the relaxation's first steps. No distortion of lower symmetry was looked for, except any that an order of spins or orbitals brings, so the crystal may be unstable against one.", "Through its 1 N and 2 H, Li shares edges with 2 Sr, and corners with 2 Li (Li–H–Li 140°) and 7 Sr. Through its 3 N and 3 H, Sr1 shares a face with 1 Sr, edges with 7 Sr, and corners with 5 Li and 5 Sr (Sr–H/N–Sr 108 to 178°). Through its 2 N and 5 H, Sr2 shares a face with 1 Sr, edges with 2 Li and 7 Sr, and corners with 2 Li and 7 Sr.", "The relaxed crystal is itself among the listed phases, one from the Materials Project, and the Materials Project or the COD lists a sample in its space group.", "No moments survive from a start with parallel spins.", "The band gap is indirect, from a point near k = (0, 0.21, 0) to Γ. The least direct gap lies at Γ. Here k is in the reciprocal axes of the conventional cell."]}, "run_times": {"relaxation_and_ground_state": ["The learned potential PET-MAD, first guess at the structure, which DFT may not use (24 atoms): 14 s on 4 vCPUs (Intel Xeon).", "r²SCAN single point, 2 runs (24 atoms, 24 k-points, spin-polarised): 22 to 23 s each on 4 vCPUs (AMD EPYC).", "r²SCAN single point (24 atoms, 96 k-points): 9 s on 16 vCPUs (AMD EPYC).", "r²SCAN relaxation (24 atoms, 24 k-points, 6 steps): 11 s on 16 vCPUs (AMD EPYC).", "r²SCAN relaxation (24 atoms, 16 k-points, 5 steps): 20 s on 4 vCPUs (AMD EPYC).", "r²SCAN single point with band energies, 2 runs (24 atoms, 24 k-points): 8 s (bands at 38 k-points) and 8 s (bands at 35 k-points) on 16 vCPUs (AMD EPYC).", "r²SCAN single point with band energies (24 atoms, 24 k-points, bands at 7 k-points): 13 s on 4 vCPUs (AMD EPYC).", "Together these used 16 vCPU-minutes."]}}